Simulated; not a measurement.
{"series": "cyclo[C(C(CH)(CH3))CHCHC(CH2)CHCH]* → cyclo[C(C(C)(CH3))CHCHC(CH2)CHCH]* + H*, on the clean faces of conductors", "what_changes": "the face", "about": "These values are gathered from the members' own records, and the series may have further members that aren't given here. A pair of members is compared in the methods that have both. The methods disagree on it if two put it in opposite orders, each by more than any stated margin, and it's otherwise too close to tell if one is within that margin. Signs are counted likewise. A percentage is null where the mean size is within the margin. Agreement between methods doesn't show that they're right.", "quantities": [{"quantity": "the reaction's energy, in eV", "methods_and_checks": ["Plane-wave PAW DFT. rev-vdW-DF2 made the structures and vibrations, from starts that learned potentials proposed, and r²SCAN+rVV10, optB88-vdW and RPBE are single points on those structures. optB88-vdW is close kin to rev-vdW-DF2, so their agreement shows little, and RPBE has no dispersion, so it binds large fragments too weakly. A star marks what is adsorbed. Each fragment is alone in its cell on a clean face, where a film that grows is crowded and rough. Energies are electronic, with no zero-point energy unless they say so. Against 9 binding energies of H, O and small molecules on Ru, Rh and Ir, derived from measurements, the mean absolute error was 0.33 eV (29% of the mean size) in rev-vdW-DF2, 0.49 (43%) in r²SCAN+rVV10, 0.33 (29%) in optB88-vdW and 0.29 (25%) in RPBE. In rev-vdW-DF2, all of them were too strong. RPBE's error is mostly that of NH₃ and two alkanes, which it binds too weakly or not at all. In rev-vdW-DF2, 7 differences between them of over 0.2 eV (0.61 on average) were 25% off, and 100% had the right sign. So rev-vdW-DF2 missed our pass mark (0.2 eV and 25%, with differences under 50% off and 85% right in sign). Trends between faces are barely tested. No measured case had a halogen, a precursor or a large ligand, or was on Mo or a compound."], "members": [{"member": "Ru(0001)", "rev-vdW-DF2": -0.35, "r²SCAN+rVV10": -0.38, "optB88-vdW": -0.35, "RPBE": -0.39}, {"member": "Ru(10-11)", "rev-vdW-DF2": -0.33, "r²SCAN+rVV10": -0.4, "optB88-vdW": -0.25, "RPBE": -0.25}], "agreement": {"margin": 0.05, "all methods but RPBE": {"on_each_member's_sign": {"agree": 2, "disagree": 0}, "on_each_pair's_order": {"agree": 0, "disagree": 0, "too_close_to_tell": 1}}, "all methods": {"on_each_member's_sign": {"agree": 2, "disagree": 0}, "on_each_pair's_order": {"agree": 0, "disagree": 0, "too_close_to_tell": 1}}, "r²SCAN+rVV10 against rev-vdW-DF2": {"on_each_member's_sign": {"agree": 2, "disagree": 0}, "on_each_pair's_order": {"agree": 0, "disagree": 0, "too_close_to_tell": 1}, "mean_difference": -0.05, "mean_absolute_difference_as_percent_of_the_mean_size": 14.7, "mean_absolute_difference_in_changes_between_members_as_percent_of_their_mean_size": null}, "optB88-vdW against rev-vdW-DF2": {"on_each_member's_sign": {"agree": 2, "disagree": 0}, "on_each_pair's_order": {"agree": 0, "disagree": 0, "too_close_to_tell": 1}, "mean_difference": 0.04, "mean_absolute_difference_as_percent_of_the_mean_size": 11.8, "mean_absolute_difference_in_changes_between_members_as_percent_of_their_mean_size": null}, "RPBE against rev-vdW-DF2": {"on_each_member's_sign": {"agree": 2, "disagree": 0}, "on_each_pair's_order": {"agree": 0, "disagree": 0, "too_close_to_tell": 1}, "mean_difference": 0.02, "mean_absolute_difference_as_percent_of_the_mean_size": 17.6, "mean_absolute_difference_in_changes_between_members_as_percent_of_their_mean_size": null}}}, {"quantity": "the barrier, as the rise from the reactants to the highest of them, the top and the products, in eV", "methods_and_checks": ["Plane-wave PAW DFT. rev-vdW-DF2 made the structures and vibrations, from starts that learned potentials proposed, and r²SCAN+rVV10, optB88-vdW and RPBE are single points on those structures. optB88-vdW is close kin to rev-vdW-DF2, so their agreement shows little, and RPBE has no dispersion, so it binds large fragments too weakly. A star marks what is adsorbed. Each fragment is alone in its cell on a clean face, where a film that grows is crowded and rough. Energies are electronic, with no zero-point energy unless they say so. Against 15 barriers of small molecules on Ru, Rh, Ir and NiAl, derived from measurements (three are those of functionals that match molecular beams, one of them RPBE), the mean absolute error was 0.41 eV (46% of the mean size) in rev-vdW-DF2, 0.50 (55%) in r²SCAN+rVV10, 0.35 (39%) in optB88-vdW and 0.16 (18%) in RPBE. On average rev-vdW-DF2 put the 7 from the gas 0.56 eV (77%) too low, the 5 splittings on the surface 0.29 eV (31%) too low and the 3 recombinations 0.28 eV (22%) too high. In rev-vdW-DF2, 29 differences between them of over 0.2 eV (0.87 on average) were 58% off, and 86% had the right sign. So rev-vdW-DF2 missed our pass mark (0.2 eV and 25%, with differences under 50% off and 85% right in sign). RPBE met it. Trends between faces are barely tested. No measured case had a halogen, a precursor or a large ligand, or was on Mo or a silicide."], "members": [{"member": "Ru(0001)", "rev-vdW-DF2": 0.26, "r²SCAN+rVV10": 0.26, "optB88-vdW": 0.26, "RPBE": 0.23}, {"member": "Ru(10-11)", "rev-vdW-DF2": 0.42, "r²SCAN+rVV10": 0.38, "optB88-vdW": 0.46, "RPBE": 0.49}], "agreement": {"margin": 0.05, "all methods but RPBE": {"on_each_member's_sign": {"agree": 2, "disagree": 0}, "on_each_pair's_order": {"agree": 1, "disagree": 0}}, "all methods": {"on_each_member's_sign": {"agree": 2, "disagree": 0}, "on_each_pair's_order": {"agree": 1, "disagree": 0}}, "r²SCAN+rVV10 against rev-vdW-DF2": {"on_each_member's_sign": {"agree": 2, "disagree": 0}, "on_each_pair's_order": {"agree": 1, "disagree": 0}, "mean_difference": -0.02, "mean_absolute_difference_as_percent_of_the_mean_size": 5.9, "mean_absolute_difference_in_changes_between_members_as_percent_of_their_mean_size": 25.0}, "optB88-vdW against rev-vdW-DF2": {"on_each_member's_sign": {"agree": 2, "disagree": 0}, "on_each_pair's_order": {"agree": 1, "disagree": 0}, "mean_difference": 0.02, "mean_absolute_difference_as_percent_of_the_mean_size": 5.9, "mean_absolute_difference_in_changes_between_members_as_percent_of_their_mean_size": 25.0}, "RPBE against rev-vdW-DF2": {"on_each_member's_sign": {"agree": 2, "disagree": 0}, "on_each_pair's_order": {"agree": 1, "disagree": 0}, "mean_difference": 0.02, "mean_absolute_difference_as_percent_of_the_mean_size": 14.7, "mean_absolute_difference_in_changes_between_members_as_percent_of_their_mean_size": 62.5}}}]}